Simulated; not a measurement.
{"formula": "BaGe", "space_group": "Cmcm", "property": "shifts of the vibrations at Γ with pressure", "method": {"name": "harmonic modes at Γ, from force constants by perturbation theory in r²SCAN, in cells with 2% less and more volume, with the shape and atoms relaxed", "program": "The DFT code, with our own scripts for the modes and their slopes", "known_error": "In our only test on a metal, Sb, the slope was nearly twice the measured one, while in 14 insulators without moments, half of 62 measured slopes, all under 10 cm⁻¹ per GPa, were met within 0.4."}, "notes": ["A Grüneisen parameter is −d ln ν/d ln V, and a slope is that times the frequency over the bulk modulus, both at zero pressure and 0 K.", "In our tests, two codes' Grüneisen parameters differed by up to 0.15 for lines above 170 cm⁻¹, and mostly by up to 0.4 for those from 90 to 150, and none under 90 was compared. For a line near 90 cm⁻¹ that pressure softens fast, they were −5.9 and −4.4.", "In our tests on 20 non-magnetic metals in r²SCAN, 1.5 times the k-points along each axis changed the highest line's Grüneisen parameter by 3% or less in 18, and by 10 and 14% in the other two.", "The k-points can move a metal's low modes far: in our tests a denser mesh raised one by half in one metal, and made a large imaginary one real in another."], "caution": "Some of these results are doubtful; see the notes after them.", "structure": {"cell": {"a": 5.08, "b": 12.061, "c": 4.322}, "sites": [["Ba", "4c", 0, 0.1365, 0.25], ["Ge", "4c", 0, 0.4361, 0.25]], "relaxed_in": "r²SCAN", "starting_structure": "a measured one from the Crystallography Open Database"}, "values": {"highest_mode_slope_cm-1_per_GPa": 10.1, "highest_mode_gruneisen_parameter": 1.72, "least_gruneisen_parameter_of_modes_from_50_cm-1": 0.6, "modes": [{"frequency_cm-1": 73, "symmetry": "B3g", "allowed_in": "Raman", "gruneisen_parameter": 0.6, "slope_cm-1_per_GPa": 1.3, "kinetic_energy_and_motion": "Ba 97%"}, {"frequency_cm-1": 79, "symmetry": "B1g", "allowed_in": "Raman", "gruneisen_parameter": 0.8, "slope_cm-1_per_GPa": 2.0, "kinetic_energy_and_motion": "Ba 66%, Ge 34%"}, {"frequency_cm-1": 91, "symmetry": "Ag", "allowed_in": "Raman", "gruneisen_parameter": 0.8, "slope_cm-1_per_GPa": 2.5, "kinetic_energy_and_motion": "Ba 100%"}, {"frequency_cm-1": 101, "symmetry": "B2u", "allowed_in": "infrared", "gruneisen_parameter": 2.0, "slope_cm-1_per_GPa": 6.3, "kinetic_energy_and_motion": "Ge 65%, Ba 35%"}, {"frequency_cm-1": 104, "symmetry": "B1u", "allowed_in": "infrared", "gruneisen_parameter": 1.2, "slope_cm-1_per_GPa": 3.8, "kinetic_energy_and_motion": "Ge 65%, Ba 35%"}, {"frequency_cm-1": 108, "symmetry": "B1g", "allowed_in": "Raman", "gruneisen_parameter": 1.3, "slope_cm-1_per_GPa": 4.3, "kinetic_energy_and_motion": "Ge 66%, Ba 34%"}, {"frequency_cm-1": 116, "symmetry": "B3u", "allowed_in": "infrared", "gruneisen_parameter": 1.3, "slope_cm-1_per_GPa": 4.9, "kinetic_energy_and_motion": "Ge 65%, Ba 35%"}, {"frequency_cm-1": 174, "symmetry": "B3g", "allowed_in": "Raman", "gruneisen_parameter": 1.87, "slope_cm-1_per_GPa": 10.3, "kinetic_energy_and_motion": "Ge 97%; stretches Ge–Ge"}, {"frequency_cm-1": 185, "symmetry": "Ag", "allowed_in": "Raman", "gruneisen_parameter": 1.72, "slope_cm-1_per_GPa": 10.1, "kinetic_energy_and_motion": "Ge 100%; stretches Ge–Ge"}], "bulk_modulus_GPa": 32, "percent_change_of_axes_for_1_percent_of_volume": {"a": 0.2, "b": 0.4, "c": 0.39}}, "ground_state": {"method": "r²SCAN", "program": "dft", "energy_above_hull_meV_per_atom": 0, "magnetic_order": "none"}, "notes_on_the_results": {"notes": ["If it's really a metal, free electrons largely hide the infrared lines.", "A separate calculation of its harmonic spectrum, by frozen waves, found no imaginary mode at its own wavevectors."]}, "run_times": {"this_property": ["r²SCAN relaxation in a fixed cell, 8 runs (4 atoms, 1,760 k-points): from 11 s (1 step) to 20 s (4 steps) on 16 vCPUs (AMD EPYC), summing to 2.1 min.", "r²SCAN DFPT Γ-point phonons with their ground state, 3 runs (4 atoms, 1,600 k-points): 3.6 to 6.9 min each on 16 vCPUs, summing to 15 min.", "Together these used 4.6 vCPU-hours."]}}